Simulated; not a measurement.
{"formula": "Rb3NaCe2S6", "space_group": "C2/m", "property": "effective masses", "method": {"name": "r²SCAN+rVV10 without spin–orbit coupling or phonons, as the bare bands' conductivity masses, averaged over each edge's carriers at 300 K", "program": "The DFT code and BoltzTraP2 26.3.1"}, "notes": ["A carrier's mass is the harmonic mean over directions.", "The distance to the next band is the least at one k-point, among the states within 0.1 eV of the edge.", "A density-of-states mass gives the effective density of states at 300 K, and can lie under the conductivity mass where a band isn't parabolic.", "Values are capped at 50 mₑ. A heavier mass is only rough, and the interpolation's noise can make it far too light.", "Coordinates of k are in the reciprocal axes of the conventional cell.", "The remaining notes are on the crystal's structure and ground state.", "r²SCAN leaves the 4f electron of trivalent Ce at the Fermi level, which can make an insulator a metal. A partly filled 4f shell has several states in r²SCAN, and a calculation can end in one that is up to 0.1 eV per atom above the lowest.", "The gap in r²SCAN+rVV10 is typically 20 to 30% too narrow, by our tests."], "caution": "Some of these results are doubtful; see the notes after them.", "values": {"electron_mass_mₑ": "over 50", "electron_masses_by_direction_mₑ": {"along a": "over 50", "along b": "over 50", "normal to the ab plane": "over 50"}, "electron_density_of_states_mass_mₑ": 25, "effective_density_of_conduction_states_at_300_K_per_cm3": 3.1e+21, "conduction_bottom_at": "zone-boundary point k = (0, 0, 0.5)", "distance_to_the_next_conduction_band_eV": 0.0, "hole_mass_mₑ": 3.6, "hole_masses_by_direction_mₑ": {"along b": 2.7, "along a": 2.9, "normal to the ab plane": 8.5}, "hole_density_of_states_mass_mₑ": 11, "effective_density_of_valence_states_at_300_K_per_cm3": 9e+20, "valence_top_at": "zone-boundary point k = (0.5, 0.5, 0)", "distance_to_the_next_valence_band_eV": 0.0}, "structure": {"cell": {"a": 7.185, "b": 12.437, "c": 7.908, "beta": 107.41}, "sites": [["Rb", "2a", 0, 0, 0], ["Rb", "4g", 0, 0.3439, 0], ["Na", "2d", 0, 0.5, 0.5], ["Ce", "4h", 0, 0.1674, 0.5], ["S", "4i", 0.2081, 0, 0.6915], ["S", "8j", 0.245, 0.3207, 0.6976]], "relaxed_in": "r²SCAN+rVV10", "starting_structure": "a calculated one from the Alexandria database"}, "ground_state": {"method": "r²SCAN+rVV10", "program": "dft", "energy_above_hull_meV_per_atom": 0, "magnetic_order": "none"}, "notes_on_the_results": {"notes": ["Electrons, whose edge lies at the zone-boundary point k = (0, 0, 0.5): 73 mₑ along a, 75 along b and 1900 normal to the ab plane, with a harmonic mean of 110. Their density-of-states mass, with all bands and valleys, is 25.0 mₑ. At the edge's own wavevector, the next band lies 0.06 eV higher. Among the states within 0.1 eV of the edge, that vertical distance falls to zero.", "HSE06 puts the conduction bottom at Γ, so the electrons' masses may differ from these.", "The conduction band may be cerium's 4f, which r²SCAN misplaces.", "The remaining notes are on the crystal's structure and ground state.", "Its Ce comes out tetravalent, with no moment, which is doubtful in a compound without N, O, F or Cl: in our tests Ce was trivalent in all 30 such compounds that had a gap and a measured structure, though most of their formulas ask for that. So the real crystal, if it exists, may have moments on Ce, and then a narrower gap or none, whatever the method's usual error."], "on_the_method": {"known_error": "We have no test on bands as narrow as its electrons' and holes', whose masses depend strongly on the functional, and whose real carriers often hop as small polarons."}}, "run_times": {"this_property": ["r²SCAN+rVV10 single point with band energies, 5 runs (12 atoms, 30 k-points): from 9 s (bands at 53 k-points) to 42 s (bands at 320 k-points) on 16 vCPUs (Intel Xeon), summing to 2.2 min.", "r²SCAN+rVV10 single point with band energies (12 atoms, 30 k-points, bands at 10 k-points): 18 s on 4 vCPUs (Intel Xeon).", "BoltzTraP2, band interpolation and Boltzmann transport (12 atoms, 20 bands, 585 irreducible k-points): 33 s on 4 vCPUs (AMD EPYC).", "Together these used 39 vCPU-minutes."]}}